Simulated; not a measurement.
{"material": "amorphous SiO₂/largely crystalline HfO₂ with an oxide layer of 50% C and 50% Dy", "family": "dipole layers between amorphous silica and largely crystalline hafnia", "design": {"dopant": "Dy", "codopant": "C", "share": 50}, "added_cations_1e14_per_cm2": {"C": 3.63, "Dy": 3.63}, "method": "Learned potentials made this structure. NEP89 quenched the two films, and PET-MAD relaxed them, and then, with every mass set to 25 u, melted the middle of the stack at 5000 K, held it at 3200 K for 4.5 ps, cooled it to 1400 K in 9 ps and then to 100 K, and relaxed it. r²SCAN in our DFT code at 500 eV (PAW, Γ point, dipole correction) then relaxed it for up to 12 steps, towards 0.12 eV/Å. Atoms tagged 0 stayed where the potentials put them, and those tagged 2 moved as one body. The undoped stacks' and crystalline oxides' values were calculated beforehand in our DFT code, with the same PAW files. A threshold shift is the vacuum step of a blank, which is the same stack with a layer of HfO₂, less this stack's. The learned potential is poor for open 4f shells, so it melted Y in place of Dy, and only the DFT relaxation tells the two apart. There Dy is trivalent, with its 4f electrons held in the core, so their levels are left out of the gap. In trials with C alone, no chain of bonds joined the silica to the hafnia in 12 of 16 cells. The shift of such a cell is that of two separate faces with the oxide between them, and not of a bonded gate stack. About half of the carbon was free CO₂.", "check_against_measurements": "This method missed its check: for six elements, differences between mean shifts were 0.32 V off, where 0.25 was allowed and predicting no change gives 0.44. That supports a large change's direction, and not its size. The other quantities are unchecked. No measured shift was compared for C. Measured with Dy alone, in other stacks: about −0.25 V from a 1 nm cap, of which an unknown share reached the interface (Van Elshocht et al., Journal of Vacuum Science and Technology B 27, 209, 2009).", "limits": "There is no silicon channel, gate metal or fixed charge, and the layer was put at the interface by hand. The potentials have no explicit long-range electrostatics. PET-MAD's energies favour large dipoles more than r²SCAN's do, so it probably exaggerates differences between layers. The slab's free faces can set its gap. The melt's height is fixed by an assumed volume for each oxide, which the added thickness mostly repeats.", "note": "This is one small glass. Its step scatters from glass to glass by 0.6 to 1.2 V, depending on the layer, so only the mean of many is a prediction. A state's shares are as our DFT code divides it among the atoms, and another division would give other shares.", "caution": "Some of these results are doubtful; see the notes after them.", "zero_of_the_shifts": "The blank only adds HfO₂ to HfO₂, which should shift nothing, yet its vacuum step lies 0.26 ± 0.05 V from that of the stack with no layer, for an unknown cause. So the zero of these shifts is unsure by about that much, and those from the blank were mostly more negative than the measured ones.", "threshold_shift_of_all_cells_V": {"mean": -0.302, "standard_error": 0.087, "cells": 124, "mean_from_the_stack_with_no_layer": -0.033}, "r2SCAN": {"vacuum_step_hafnia_less_silica_eV": -1.75, "slab_gap_eV": 3.834, "highest_filled_state_shares": {"Si": 0.01, "O": 0.94, "Hf": 0.04, "C": 0.0, "Dy": 0.01}, "lowest_empty_state_shares": {"Si": 0.0, "O": 0.39, "Hf": 0.61, "C": 0.0, "Dy": 0.0}, "threshold_shift_V": 1.129, "largest_force_left_eV_per_angstrom": 0.083, "dopants": {"C": {"effective_coordination_number": 2.44, "oxygen_bond_angstrom": 1.219, "share_of_its_oxygens_on_Si": 0.0, "share_of_its_oxygens_on_Hf": 0.3}, "Dy": {"effective_coordination_number": 5.18, "oxygen_bond_angstrom": 2.254, "share_of_its_oxygens_on_Si": 0.21, "share_of_its_oxygens_on_Hf": 0.58}}, "Si_O_Si_bridges": 46, "oxygens_on_one_Si": 4, "O_O_bonds": 0}, "structure_from_the_learned_potentials": {"cell_angstrom": [10.5, 10.5, 30.0], "elements": "Si O O Si Si O O O O Si O O O Si O Si O Si O O O O Si O Si Si Si Si O O Si O O O Si Si Si Si O O O O Si O O O Si O O O O O O O O Si O O O O O O O O O Si O Si O Si O Si O O O Hf O O Hf O Hf Hf Hf O O Hf Hf O Hf O O O Hf O Hf O O O O O Hf Hf O O Hf O Hf O O O O O O Hf Hf O O Hf O O O O O Hf O Hf O O O Hf O Hf O O O Hf Hf O O Hf O O O O C O Dy O O O C Dy O Dy O O C O O O C Dy O O O O", "tags": "0111101011101010110111000111001100110100100001010011111111011110001000012122112121212112222112111121222122111121111221221211222222122112121121211111111111111111111111", "positions_angstrom": [[6.169, 8.598, 8.552], [0.735, 0.196, 11.486], [9.762, 3.094, 9.95], [9.937, 10.043, 10.862], [7.553, 5.574, 12.765], [3.147, 6.063, 6.792], [2.457, 3.36, 13.269], [7.966, 6.501, 6.049], [5.537, 7.926, 9.885], [8.14, 8.163, 12.161], [8.342, 2.286, 14.796], [3.481, 0.656, 8.212], [8.356, 4.605, 11.733], [1.668, 5.991, 7.482], [6.571, 8.61, 12.206], [1.436, 3.488, 6.183], [2.969, 9.54, 12.27], [1.997, 0.309, 12.49], [7.749, 8.847, 8.743], [3.357, 6.087, 15.978], [5.054, 1.237, 10.225], [1.568, 7.436, 11.474], [9.06, 3.06, 6.529], [9.16, 4.525, 7.173], [2.323, 1.757, 8.4], [9.813, 4.144, 11.202], [3.379, 4.368, 12.384], [1.552, 6.135, 10.5], [2.502, 4.258, 5.17], [5.231, 5.897, 5.392], [8.914, 7.945, 9.373], [2.618, 5.104, 11.149], [0.892, 1.212, 8.921], [1.892, 6.64, 8.962], [5.646, 7.491, 11.446], [0.997, 3.746, 13.87], [6.396, 6.218, 6.536], [2.762, 7.992, 12.406], [6.425, 4.864, 7.473], [9.197, 1.808, 7.562], [8.382, 6.95, 13.208], [5.918, 7.503, 7.392], [6.14, 3.351, 6.896], [2.119, 2.193, 6.847], [5.834, 2.175, 7.966], [2.977, 2.739, 9.537], [3.899, 4.96, 5.82], [4.146, 7.38, 11.951], [10.445, 3.09, 5.588], [4.702, 3.563, 6.147], [3.811, 5.416, 13.545], [2.929, 1.425, 11.82], [0.111, 5.427, 10.597], [0.007, 3.593, 12.573], [6.254, 6.045, 11.89], [3.884, 2.198, 10.814], [4.498, 3.456, 11.646], [9.107, 0.637, 9.994], [7.493, 2.953, 6.014], [2.402, 7.644, 13.999], [8.342, 7.361, 10.753], [10.201, 8.843, 9.778], [1.545, 0.268, 14.017], [9.209, 6.753, 8.38], [0.376, 6.528, 6.562], [5.028, 0.92, 8.63], [9.09, 9.46, 12.14], [9.854, 1.72, 9.045], [5.696, 10.062, 8.13], [9.309, 6.097, 6.932], [1.32, 4.409, 7.543], [2.679, 6.084, 14.553], [7.348, 10.228, 23.012], [7.167, 3.384, 19.189], [2.094, 2.493, 24.778], [5.598, 3.864, 23.302], [0.025, 5.666, 20.293], [7.486, 1.782, 12.706], [3.85, 6.448, 24.405], [2.047, 8.92, 21.206], [2.098, 3.863, 23.305], [7.427, 4.704, 16.16], [9.097, 9.114, 23.305], [5.336, 1.276, 20.372], [5.601, 5.302, 24.829], [7.044, 2.137, 20.776], [0.561, 7.558, 20.658], [7.346, 7.702, 22.821], [0.35, 6.449, 24.405], [0.345, 7.701, 22.821], [9.098, 7.744, 24.778], [6.057, 5.427, 17.516], [2.039, 10.391, 19.163], [5.6, 0.053, 24.828], [1.804, 4.876, 19.199], [3.643, 9.244, 19.06], [0.421, 8.729, 19.05], [9.09, 3.285, 21.052], [2.095, 7.743, 24.78], [5.649, 8.983, 21.227], [2.097, 9.113, 23.306], [7.35, 6.449, 24.404], [3.843, 7.701, 22.822], [7.626, 8.59, 18.896], [0.348, 1.2, 24.403], [0.348, 10.227, 23.015], [0.53, 2.254, 20.783], [5.345, 6.721, 20.262], [3.964, 4.258, 19.14], [10.4, 5.756, 17.901], [0.344, 2.451, 22.819], [7.754, 5.868, 19.981], [0.312, 3.354, 19.078], [9.086, 4.494, 19.248], [7.178, 7.772, 20.598], [9.098, 0.052, 24.828], [3.841, 2.451, 22.819], [5.852, 4.982, 19.518], [0.35, 4.978, 23.015], [2.099, 0.052, 24.829], [2.221, 1.092, 21.025], [5.595, 2.494, 24.774], [2.403, 6.669, 19.974], [3.868, 8.085, 20.59], [2.101, 5.301, 24.83], [3.848, 1.2, 24.403], [9.095, 2.494, 24.774], [3.848, 4.977, 23.015], [5.596, 7.744, 24.776], [9.098, 3.865, 23.303], [9.195, 0.293, 17.208], [7.349, 1.2, 24.401], [3.847, 10.227, 23.015], [7.917, 0.863, 19.531], [2.049, 3.737, 21.018], [5.597, 9.115, 23.304], [3.726, 2.382, 20.476], [7.344, 2.453, 22.818], [5.592, 3.73, 21.196], [9.16, 9.799, 19.148], [9.099, 5.303, 24.828], [9.126, 8.716, 21.066], [7.349, 4.98, 23.013], [4.027, 9.574, 15.639], [8.665, 10.225, 16.073], [0.095, 0.75, 19.586], [0.879, 2.275, 17.123], [8.723, 3.574, 17.278], [9.441, 9.622, 15.311], [2.805, 1.774, 18.737], [4.548, 10.294, 16.372], [4.163, 4.299, 16.809], [0.594, 2.873, 15.128], [7.308, 1.743, 17.427], [1.563, 0.073, 17.168], [0.32, 7.306, 16.357], [7.911, 2.032, 13.742], [7.212, 4.878, 14.183], [2.087, 4.084, 17.374], [1.248, 5.324, 14.315], [10.046, 6.451, 16.853], [1.163, 9.268, 15.499], [5.042, 0.549, 17.102], [6.081, 3.151, 16.313], [7.437, 10.433, 15.92], [8.848, 6.241, 16.409]]}, "structure_after_r2SCAN": {"cell_angstrom": [10.5, 10.5, 30.0], "elements": "Si O O Si Si O O O O Si O O O Si O Si O Si O O O O Si O Si Si Si Si O O Si O O O Si Si Si Si O O O O Si O O O Si O O O O O O O O Si O O O O O O O O O Si O Si O Si O Si O O O Hf O O Hf O Hf Hf Hf O O Hf Hf O Hf O O O Hf O Hf O O O O O Hf Hf O O Hf O Hf O O O O O O Hf Hf O O Hf O O O O O Hf O Hf O O O Hf O Hf O O O Hf Hf O O Hf O O O O C O Dy O O O C Dy O Dy O O C O O O C Dy O O O O", "tags": "0111101011101010110111000111001100110100100001010011111111011110001000012122112121212112222112111121222122111121111221221211222222122112121121211111111111111111111111", "positions_angstrom": [[6.169, 8.598, 8.552], [0.671, 0.203, 11.524], [9.746, 3.139, 9.834], [9.891, 10.049, 10.871], [7.473, 5.538, 12.6], [3.147, 6.063, 6.792], [2.412, 3.374, 13.382], [7.966, 6.501, 6.049], [5.469, 7.976, 9.866], [8.084, 8.135, 12.138], [8.07, 2.247, 14.503], [3.481, 0.656, 8.212], [8.317, 4.569, 11.615], [1.668, 5.991, 7.482], [6.515, 8.57, 12.199], [1.436, 3.488, 6.183], [2.971, 9.603, 12.114], [1.991, 0.351, 12.436], [7.749, 8.847, 8.743], [2.977, 6.248, 15.977], [5.022, 1.288, 10.223], [1.522, 7.505, 11.394], [9.06, 3.06, 6.529], [9.16, 4.525, 7.173], [2.323, 1.757, 8.4], [9.785, 4.177, 11.073], [3.305, 4.388, 12.455], [1.509, 6.163, 10.489], [2.502, 4.258, 5.17], [5.231, 5.897, 5.392], [8.912, 7.946, 9.365], [2.513, 5.129, 11.242], [0.892, 1.212, 8.921], [1.892, 6.64, 8.962], [5.578, 7.493, 11.402], [0.87, 3.783, 13.753], [6.396, 6.218, 6.536], [2.716, 8.066, 12.313], [6.425, 4.864, 7.473], [9.197, 1.808, 7.562], [8.303, 6.878, 13.138], [5.918, 7.503, 7.392], [6.14, 3.351, 6.896], [2.119, 2.193, 6.847], [5.834, 2.175, 7.966], [2.982, 2.796, 9.486], [3.899, 4.96, 5.82], [4.093, 7.371, 11.958], [10.445, 3.09, 5.588], [4.702, 3.563, 6.147], [3.704, 5.441, 13.653], [2.835, 1.523, 11.753], [0.05, 5.497, 10.519], [0.05, 3.586, 12.366], [6.19, 6.024, 11.717], [3.856, 2.268, 10.788], [4.43, 3.509, 11.683], [9.09, 0.668, 10.013], [7.493, 2.953, 6.014], [2.275, 7.732, 13.882], [8.313, 7.356, 10.726], [10.178, 8.865, 9.778], [1.626, 0.287, 13.981], [9.209, 6.753, 8.38], [0.376, 6.528, 6.562], [5.028, 0.92, 8.63], [9.028, 9.436, 12.123], [9.854, 1.72, 9.045], [5.696, 10.062, 8.13], [9.309, 6.097, 6.932], [1.32, 4.409, 7.543], [2.46, 6.194, 14.488], [7.025, 10.394, 22.695], [6.836, 3.49, 18.864], [1.771, 2.659, 24.461], [5.276, 4.03, 22.985], [-0.313, 5.793, 19.973], [7.198, 1.65, 12.437], [3.527, 6.614, 24.088], [1.729, 9.068, 20.878], [1.775, 4.029, 22.988], [7.14, 4.729, 15.915], [8.774, 9.28, 22.988], [5.017, 1.401, 20.151], [5.278, 5.469, 24.512], [6.721, 2.276, 20.465], [0.256, 7.656, 20.35], [7.024, 7.868, 22.504], [0.027, 6.616, 24.088], [0.022, 7.868, 22.504], [8.775, 7.91, 24.461], [5.719, 5.496, 17.169], [1.735, 10.492, 18.984], [5.277, 0.219, 24.511], [1.499, 4.983, 18.821], [3.334, 9.343, 18.772], [0.087, 8.804, 18.748], [8.775, 3.435, 20.744], [1.772, 7.909, 24.463], [5.326, 9.093, 20.915], [1.774, 9.28, 22.989], [7.027, 6.615, 24.087], [3.52, 7.868, 22.505], [7.299, 8.731, 18.592], [0.025, 1.366, 24.086], [0.025, 10.393, 22.698], [0.235, 2.397, 20.495], [5.032, 6.842, 19.905], [3.651, 4.365, 18.8], [10.189, 5.766, 17.572], [0.021, 2.617, 22.502], [7.432, 5.99, 19.625], [0.016, 3.464, 18.786], [8.778, 4.602, 18.949], [6.854, 7.888, 20.276], [8.775, 0.218, 24.511], [3.518, 2.617, 22.502], [5.532, 5.099, 19.161], [0.027, 5.144, 22.698], [1.776, 0.218, 24.512], [1.91, 1.249, 20.801], [5.272, 2.66, 24.457], [2.076, 6.774, 19.679], [3.557, 8.173, 20.284], [1.778, 5.467, 24.513], [3.526, 1.366, 24.086], [8.772, 2.66, 24.457], [3.525, 5.144, 22.698], [5.273, 7.91, 24.459], [8.775, 4.031, 22.986], [8.971, 0.434, 16.954], [7.026, 1.367, 24.084], [3.524, 10.393, 22.698], [7.615, 0.987, 19.249], [1.741, 3.894, 20.711], [5.274, 9.281, 22.987], [3.424, 2.536, 20.206], [7.021, 2.62, 22.501], [5.271, 3.89, 20.878], [8.852, 9.912, 18.882], [8.776, 5.469, 24.511], [8.797, 8.852, 20.766], [7.026, 5.146, 22.696], [3.756, 9.337, 15.886], [8.499, 10.324, 15.81], [-0.216, 0.845, 19.366], [0.538, 2.286, 16.902], [8.444, 3.601, 16.994], [9.33, 9.76, 15.074], [2.511, 1.856, 18.516], [4.331, 10.13, 16.501], [3.859, 4.334, 16.463], [0.27, 2.92, 14.922], [7.035, 1.777, 17.128], [1.283, 0.15, 16.998], [0.005, 7.34, 16.03], [7.626, 1.947, 13.464], [7.022, 4.803, 13.953], [1.808, 4.061, 17.062], [1.082, 5.39, 14.123], [9.763, 6.49, 16.569], [1.012, 9.299, 15.388], [4.919, 0.463, 17.061], [5.797, 3.18, 16.043], [7.264, 10.452, 15.64], [8.529, 6.292, 16.229]]}, "notes_on_the_results": {"known_limit": "Where our DFT code holds a lanthanide's 4f shell in the core, it uses pslibrary's PAW files with an added f projector. That projector was set by agreement with VASP, so a repeat in VASP isn't wholly independent. "}, "run_times": ["melt and quench of 2 cells with the learned potential PET-MAD, 64 runs (166 atoms): 3,417 to 6,874 s each on 4 vCPUs (AMD EPYC, Intel Xeon).", "r²SCAN relaxation in our DFT code, 124 runs (166 atoms): 164 to 922 s each on 16 vCPUs (AMD EPYC, Intel Xeon).", "HSE06 single point in our DFT code, 4 runs (166 atoms): 474 to 797 s each on 16 vCPUs (AMD EPYC, Intel Xeon)."]}